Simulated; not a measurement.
{"material": "amorphous SiO₂/largely crystalline HfO₂ with an oxide layer of 50% Mg and 50% W, at 3.6×10¹⁴ cations/cm²", "family": "thinner and thicker dipole layers between amorphous silica and largely crystalline hafnia", "design": {"dopant": "Mg", "codopant": "W", "share": 50, "cations": 4}, "added_cations_1e14_per_cm2": {"Mg": 1.81, "W": 1.81}, "method": "Learned potentials made this structure. NEP89 quenched the two films, and PET-MAD relaxed them, and then, with every mass set to 25 u, melted the middle of the stack at 5000 K, held it at 3200 K for 4.5 ps, cooled it to 1400 K in 9 ps and then to 100 K, and relaxed it. r²SCAN at 500 eV (PAW, Γ point, dipole correction) then relaxed it for up to 12 steps, towards 0.12 eV/Å. Atoms tagged 0 stayed where the potentials put them, and those tagged 2 moved as one body. The undoped stacks' and crystalline oxides' values were calculated beforehand in the DFT code, with the same PAW files. A threshold shift is the vacuum step of a blank, which is the same stack with a layer of HfO₂, less this stack's. The blank's layer has as many cations as this one. What HSE06 adds to the blank is taken from a blank with eight. No cell was tested for whether bonds still join the silica to the hafnia.", "check_against_measurements": "At this dose the method failed its check. With La, Al and Y, mean shifts from the blank were 0.165 V off, where predicting no shift gives 0.166, though the three came out in the measured order. From the stack with no layer, which wasn't the check's zero, they were 0.05 V off. The measured values were interpolated or scaled from other doses, and the other elements and quantities are unchecked at this one. Measured with Mg alone, in other stacks: −0.2 V (Ritzenthaler et al., ICICDT 2015) and −0.5 V (Sato et al., VLSI Symposium 2008), both at unknown doses. No measured shift was compared for W.", "limits": "There is no silicon channel, gate metal or fixed charge, and the layer was put at the interface by hand. The potentials have no explicit long-range electrostatics. PET-MAD's energies favour large dipoles more than r²SCAN's do, so it probably exaggerates differences between layers. The slab's free faces can set its gap. The melt's height is fixed by an assumed volume for each oxide, which the added thickness mostly repeats.", "note": "This is one small glass. Its step scatters from glass to glass by 0.6 to 1.2 V, depending on the layer, so only the mean of many is a prediction. A state's shares are as the DFT code divides it among the atoms, and another division would give other shares.", "zero_of_the_shifts": "The blank only adds HfO₂ to HfO₂, which should shift nothing, yet its vacuum step lies 0.21 ± 0.05 V from that of the stack with no layer, for an unknown cause. So the zero of these shifts is unsure by about that much, and those from the blank were mostly more negative than the measured ones.", "threshold_shift_of_all_cells_V": {"mean": -0.209, "standard_error": 0.069, "cells": 128, "mean_from_the_stack_with_no_layer": 0.004}, "r2SCAN": {"vacuum_step_hafnia_less_silica_eV": -1.301, "slab_gap_eV": 2.889, "highest_filled_state_shares": {"O": 0.95, "Si": 0.04, "Hf": 0.0, "W": 0.0, "Mg": 0.01}, "lowest_empty_state_shares": {"O": 0.37, "Si": 0.02, "Hf": 0.03, "W": 0.58, "Mg": 0.01}, "threshold_shift_V": -0.491, "largest_force_left_eV_per_angstrom": 0.079, "dopants": {"Mg": {"effective_coordination_number": 3.98, "oxygen_bond_angstrom": 1.987, "share_of_its_oxygens_on_Si": 0.62, "share_of_its_oxygens_on_Hf": 0.5}, "W": {"effective_coordination_number": 4.63, "oxygen_bond_angstrom": 1.845, "share_of_its_oxygens_on_Si": 0.3, "share_of_its_oxygens_on_Hf": 0.5}}, "Si_O_Si_bridges": 41, "oxygens_on_one_Si": 13, "O_O_bonds": 0}, "structure_from_the_learned_potentials": {"cell_angstrom": [10.5, 10.5, 28.0], "elements": "O Si O O O O O O O O O O O Si Si Si O O Si Si O O O O Si Si O Si Si O Si O Si O O O O Si O Si Si O O O Si O O O O O Si O O O O O O O Si O Si O Si O O Si Si Si Si O O O O Hf O O O Hf O O O Hf O O Hf O O Hf Hf O O Hf O O O O Hf O O O O Hf Hf O Hf O Hf Hf O Hf O O O Hf O O Hf O O Hf O O O Hf Hf O Hf O O O O Hf Hf O O Hf O O O O O Hf O O O O W O O W Mg O O Mg O O", "tags": "100110001110111100110010000011100110110001111101011010011110000111001100121121222111221122211111122121222221211212221121221121112212211221112221111111111111", "positions_angstrom": [[0.688, 7.422, 11.965], [8.002, 7.991, 6.04], [7.133, 3.147, 7.411], [7.824, 6.618, 9.421], [2.941, 6.788, 10.947], [8.863, 3.274, 5.503], [6.727, 7.056, 5.653], [1.797, 2.548, 8.49], [8.8, 7.626, 12.919], [5.13, 4.992, 12.592], [3.941, 4.449, 10.261], [3.029, 1.208, 6.576], [1.329, 4.879, 11.507], [6.014, 10.438, 13.621], [10.324, 4.305, 11.447], [2.862, 10.283, 14.144], [7.755, 9.486, 5.378], [6.931, 1.698, 5.154], [5.218, 4.14, 11.211], [1.24, 1.693, 15.766], [6.109, 5.636, 7.786], [7.339, 0.576, 7.514], [10.253, 3.342, 10.19], [2.779, 5.827, 8.391], [5.842, 5.8, 6.199], [6.678, 1.872, 8.281], [9.803, 2.257, 7.958], [6.895, 0.259, 5.955], [3.723, 9.852, 9.64], [5.036, 7.196, 16.992], [1.871, 6.302, 12.03], [10.271, 7.116, 8.171], [10.006, 3.238, 6.64], [2.411, 9.22, 10.044], [3.174, 3.351, 13.348], [5.298, 10.439, 5.958], [6.487, 4.617, 10.302], [5.908, 1.221, 11.01], [10.113, 4.796, 7.086], [2.876, 5.554, 6.792], [8.895, 7.682, 8.829], [6.952, 1.676, 9.853], [9.993, 3.549, 12.846], [4.685, 0.256, 10.49], [9.603, 7.218, 11.593], [2.98, 4.742, 15.773], [8.03, 8.326, 7.624], [5.283, 2.58, 11.585], [1.516, 6.285, 6.206], [2.306, 2.19, 16.98], [9.84, 3.917, 14.42], [4.183, 9.732, 8.123], [6.592, 0.347, 12.153], [0.881, 2.665, 5.991], [4.234, 6.1, 6.068], [9.389, 8.257, 10.303], [4.425, 0.113, 13.731], [0.419, 0.466, 16.423], [3.633, 5.969, 9.764], [3.01, 3.944, 6.598], [10.464, 6.344, 6.747], [6.355, 4.455, 5.383], [4.367, 0.51, 7.161], [9.379, 5.634, 11.291], [0.464, 0.804, 10.076], [6.413, 5.915, 9.321], [2.219, 2.569, 6.91], [7.271, 3.165, 5.798], [0.349, 2.138, 9.248], [5.071, 6.778, 9.697], [9.401, 7.14, 5.741], [5.075, 1.674, 8.064], [3.787, 7.44, 19.174], [9.11, 10.151, 22.418], [4.118, 10.322, 18.441], [0.327, 7.355, 19.259], [5.61, 8.688, 21.025], [9.196, 6.208, 18.594], [2.11, 0.911, 20.838], [2.111, 3.436, 21.027], [7.361, 0.945, 22.794], [3.618, 8.716, 17.378], [3.847, 2.248, 19.107], [0.632, 7.996, 14.913], [7.359, 7.569, 21.315], [3.859, 6.196, 22.786], [2.922, 9.382, 15.567], [4.008, 3.52, 17.175], [2.111, 10.153, 22.42], [3.862, 9.003, 22.846], [9.108, 0.905, 20.835], [5.735, 1.019, 18.748], [7.294, 6.91, 19.062], [5.737, 9.337, 16.189], [7.328, 6.706, 15.434], [7.373, 2.366, 19.261], [7.063, 3.479, 16.311], [3.861, 0.945, 22.79], [2.111, 8.686, 21.028], [2.194, 1.216, 14.584], [5.611, 6.162, 20.833], [1.854, 6.036, 18.753], [3.86, 2.32, 21.319], [9.11, 3.431, 21.03], [5.61, 4.905, 22.415], [7.357, 3.755, 22.845], [3.859, 7.572, 21.317], [7.626, 0.039, 16.345], [7.359, 9.003, 22.842], [0.489, 8.896, 16.658], [5.61, 2.068, 17.018], [0.362, 3.752, 22.845], [6.867, 0.801, 14.672], [5.611, 10.154, 22.418], [9.112, 8.682, 21.027], [0.358, 6.193, 22.795], [9.18, 2.818, 18.521], [9.681, 7.21, 16.973], [9.114, 6.155, 20.834], [2.195, 0.967, 18.702], [2.105, 6.16, 20.836], [3.861, 3.755, 22.844], [0.265, 4.783, 18.647], [9.275, 7.277, 14.823], [0.36, 7.566, 21.32], [5.815, 4.581, 17.547], [5.417, 6.162, 18.692], [1.785, 9.583, 18.133], [0.361, 9.002, 22.846], [7.36, 6.196, 22.786], [7.116, 10.268, 18.222], [2.11, 4.904, 22.418], [7.359, 2.318, 21.32], [3.541, 4.902, 18.545], [8.407, 1.922, 16.881], [0.361, 2.317, 21.319], [5.61, 3.437, 21.024], [6.317, 8.804, 13.789], [4.623, 6.725, 14.529], [8.279, 3.835, 14.807], [5.613, 0.911, 20.838], [9.11, 4.903, 22.418], [0.358, 0.943, 22.79], [8.417, 4.464, 17.641], [2.018, 7.221, 17.067], [0.279, 2.929, 15.332], [5.876, 7.714, 15.251], [0.433, 1.982, 19.14], [2.048, 9.734, 12.918], [3.969, 4.642, 14.081], [1.679, 6.295, 15.272], [2.509, 6.014, 13.494], [8.941, 9.208, 15.77], [1.111, 9.922, 11.265], [5.264, 3.834, 15.159], [10.321, 5.47, 14.707]]}, "structure_after_r2SCAN": {"cell_angstrom": [10.5, 10.5, 28.0], "elements": "O Si O O O O O O O O O O O Si Si Si O O Si Si O O O O Si Si O Si Si O Si O Si O O O O Si O Si Si O O O Si O O O O O Si O O O O O O O Si O Si O Si O O Si Si Si Si O O O O Hf O O O Hf O O O Hf O O Hf O O Hf Hf O O Hf O O O O Hf O O O O Hf Hf O Hf O Hf Hf O Hf O O O Hf O O Hf O O Hf O O O Hf Hf O Hf O O O O Hf Hf O O Hf O O O O O Hf O O O O W O O W Mg O O Mg O O", "tags": "100110001110111100110010000011100110110001111101011010011110000111001100121121222111221122211111122121222221211212221121221121112212211221112221111111111111", "positions_angstrom": [[0.658, 7.678, 11.932], [8.002, 7.991, 6.04], [7.133, 3.147, 7.411], [7.814, 6.63, 9.416], [2.902, 6.955, 10.887], [8.863, 3.274, 5.503], [6.727, 7.056, 5.653], [1.797, 2.548, 8.49], [8.748, 7.86, 12.888], [5.079, 5.175, 12.591], [3.861, 4.557, 10.327], [3.029, 1.208, 6.576], [1.302, 5.097, 11.584], [5.949, 10.789, 13.706], [10.314, 4.492, 11.452], [2.797, 10.647, 14.174], [7.755, 9.486, 5.378], [6.931, 1.698, 5.154], [5.154, 4.258, 11.247], [1.128, 2.062, 15.771], [6.109, 5.636, 7.786], [7.339, 0.576, 7.514], [10.31, 3.518, 10.185], [2.779, 5.827, 8.391], [5.842, 5.8, 6.199], [6.678, 1.872, 8.281], [9.803, 2.257, 7.958], [6.895, 0.259, 5.955], [3.734, 9.927, 9.645], [4.85, 7.569, 16.992], [1.836, 6.55, 12.009], [10.271, 7.116, 8.171], [10.006, 3.238, 6.64], [2.374, 9.4, 10.045], [3.081, 3.668, 13.423], [5.298, 10.439, 5.958], [6.427, 4.683, 10.324], [5.877, 1.349, 11.029], [10.113, 4.796, 7.086], [2.876, 5.554, 6.792], [8.895, 7.682, 8.829], [6.929, 1.754, 9.862], [9.902, 3.817, 12.873], [4.726, 0.303, 10.489], [9.568, 7.411, 11.587], [2.906, 5.143, 15.786], [8.03, 8.326, 7.624], [5.194, 2.69, 11.582], [1.516, 6.285, 6.206], [2.196, 2.57, 16.975], [9.737, 4.276, 14.428], [4.183, 9.732, 8.123], [6.574, 0.578, 12.231], [0.881, 2.665, 5.991], [4.234, 6.1, 6.068], [9.327, 8.371, 10.254], [4.366, 0.506, 13.81], [0.285, 0.85, 16.427], [3.6, 6.054, 9.764], [3.01, 3.944, 6.598], [10.464, 6.344, 6.747], [6.355, 4.455, 5.383], [4.367, 0.51, 7.161], [9.385, 5.829, 11.281], [0.382, 0.949, 10.16], [6.39, 5.956, 9.315], [2.219, 2.569, 6.91], [7.271, 3.165, 5.798], [0.334, 2.242, 9.273], [5.05, 6.835, 9.665], [9.401, 7.14, 5.741], [5.075, 1.674, 8.064], [3.654, 7.907, 19.204], [8.955, 10.635, 22.445], [3.978, 10.784, 18.479], [0.172, 7.834, 19.271], [5.455, 9.172, 21.052], [9.049, 6.651, 18.616], [1.955, 1.395, 20.865], [1.956, 3.92, 21.054], [7.206, 1.429, 22.821], [3.505, 9.165, 17.421], [3.69, 2.714, 19.135], [0.522, 8.37, 14.921], [7.204, 8.053, 21.342], [3.703, 6.68, 22.813], [2.823, 9.767, 15.602], [3.878, 3.954, 17.233], [1.955, 10.637, 22.447], [3.706, 9.487, 22.873], [8.953, 1.389, 20.862], [5.602, 1.466, 18.781], [7.14, 7.35, 19.066], [5.665, 9.694, 16.284], [7.259, 7.066, 15.528], [7.212, 2.834, 19.297], [6.947, 3.896, 16.36], [3.705, 1.429, 22.817], [1.955, 9.17, 21.054], [2.059, 1.552, 14.582], [5.456, 6.646, 20.86], [1.702, 6.5, 18.793], [3.705, 2.804, 21.346], [8.955, 3.915, 21.057], [5.455, 5.389, 22.442], [7.202, 4.239, 22.872], [3.704, 8.056, 21.344], [7.539, 0.414, 16.413], [7.204, 9.487, 22.868], [0.382, 9.27, 16.678], [5.472, 2.506, 17.063], [0.206, 4.236, 22.872], [6.784, 1.181, 14.746], [5.456, 10.638, 22.445], [8.957, 9.166, 21.054], [0.202, 6.677, 22.822], [9.04, 3.25, 18.574], [9.599, 7.551, 16.966], [8.958, 6.639, 20.861], [2.058, 1.403, 18.726], [1.949, 6.644, 20.863], [3.706, 4.239, 22.871], [0.129, 5.244, 18.718], [9.18, 7.637, 14.825], [0.204, 8.05, 21.347], [5.68, 5.005, 17.599], [5.264, 6.595, 18.72], [1.671, 10.012, 18.148], [0.206, 9.486, 22.873], [7.204, 6.68, 22.813], [6.987, 10.714, 18.29], [1.955, 5.388, 22.445], [7.204, 2.802, 21.347], [3.386, 5.362, 18.576], [8.278, 2.332, 16.944], [0.205, 2.801, 21.346], [5.455, 3.921, 21.051], [6.258, 9.162, 13.899], [4.633, 7.036, 14.498], [8.182, 4.218, 14.849], [5.458, 1.395, 20.865], [8.955, 5.387, 22.445], [0.203, 1.427, 22.817], [8.29, 4.892, 17.692], [1.906, 7.641, 17.082], [0.181, 3.31, 15.353], [5.793, 8.056, 15.329], [0.302, 2.433, 19.161], [2.062, 10.023, 12.94], [3.902, 4.983, 14.096], [1.607, 6.683, 15.265], [2.481, 6.362, 13.485], [8.839, 9.573, 15.815], [1.106, 10.094, 11.308], [5.192, 4.214, 15.182], [10.236, 5.832, 14.682]]}, "run_times": ["melt and quench of 2 cells with the learned potential PET-MAD, 64 runs (156 atoms): 2,168 to 6,032 s each on 4 vCPUs (AMD EPYC, Intel Xeon).", "r²SCAN relaxation, 128 runs (156 atoms): 76 to 901 s each on 16 vCPUs (AMD EPYC, Intel Xeon).", "HSE06 single point, 4 runs (156 atoms): 387 to 695 s each on 16 vCPUs (AMD EPYC)."]}